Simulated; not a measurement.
{"formula": "ZnSe", "space_group": "F-43m", "property": "a dopant's or impurity's charge states, levels and formation energy", "of": {"defect": "interstitial Cl"}, "series": ["Guests between the atoms in ZnSe (F-43m)", "Cl between the atoms in different crystals"], "results": {"r²SCAN": {"method": {"name": "r²SCAN supercell at one k-point, searched from several starting structures in PBEsol, corrected for its size, and set against HSE06's band edges, with the energies of the states that are stable or nearly so from a larger supercell of 128 atoms", "program": "VASP 6.6.1 for the supercells and the alignment of the band edges, and our DFT code for the host's permittivities, gap in HSE06 and competing phases, with our own scripts for the search, the relaxations and the size correction", "known_error": "As it's run here, against 10 measured levels of interstitials (all in Si or Ge), this method was 0.08 eV off on average, or 7% of the gap (18% at worst), where guessing mid-gap is 27% off. Any that it didn't find in the gap (2) count as at its edge. That passed our mark. The tests of the method as it's run here weren't blind: the calculation, and our rules for which values count, were refined after results on those cases had been seen, though nothing was fitted to them. Formation energies were checked only for 8 interstitial 3d metals in Si, and were 0.43 eV (16%) from measured ones on average, and mostly too low.", "formation_energies": "They are VASP's, all lowered by 0.04 eV, which is our DFT code's difference from it on single points at a charge of +1, each with its own elements. That is because VASP's PAW files here are lighter."}, "values": {"host_band_gap_in_HSE06_eV": 2.42, "stable_charges": [1, -1], "further_charges_may_be_stable": true, "transition_levels": [{"charges": "+1/-1", "above_valence_band_eV": 1.31, "below_conduction_band_eV": 1.11}], "formation_energy_with_fermi_level_at_valence_band_top_eV": {"+1": 1.77, "-1": 4.39}, "formation_energy_with_fermi_level_in_mid_gap_eV": 2.98, "growth_for_these_energies": {"favours_the_defect": "most", "chemical_potentials_from_elements_at_0_K_eV": {"Cl": -1.22}, "in_equilibrium_with": ["elemental Se", "solid ZnCl₂ from the Materials Project"]}}, "bader_charges": {"method": "Bader's partition of r²SCAN's density in our DFT code, on VASP's structures and spins, in units of e. They are usually much smaller than formal charges.", "by_the_cell's_charge": {"+1": {"guest": -0.47, "nearest_neighbours": [{"element": "Zn", "count": 1, "mean_charge": 0.88, "in_the_perfect_crystal": 0.84}, {"element": "Se", "count": 1, "mean_charge": -0.28, "in_the_perfect_crystal": -0.84}]}, "−1": {"guest": -0.7, "nearest_neighbours": [{"element": "Zn", "count": 4, "mean_charge": 0.91, "in_the_perfect_crystal": 0.84}]}}}, "second_code": {"method": "Our DFT code repeated the stable states in r²SCAN as single points on VASP's structures and spins, with its own PAW files and its own energies of the elements. It then searched each for a lower electronic state, with the spin free and the atoms held. The structures, the band edges, any change in a larger supercell and any hydrogen-like estimate are taken from the first calculation, so those aren't checked.", "levels_above_valence_band": {"(+1/−1)": {"VASP_eV": 1.31, "dft_eV": 1.31, "difference_as_percent_of_the_gap": 0.1}}, "formation_energy_from_the_elements_in_mid_gap": {"VASP_eV": 1.8, "dft_eV": 1.76, "difference_as_percent": -2.3}, "search_by_charge": {"+1": "It found no state more than 0.05 eV lower.", "−1": "It found no state more than 0.05 eV lower."}}, "g0w0": {"method": "Our DFT code ran G₀W₀ from r²SCAN, without spin–orbit coupling, on the host's own cell, with a k-mesh of 4×4×4, and on the defect's closed shells, with the supercell's 54 sites and one k-point. A closed shell's quasiparticle gives the level with the atoms held, and our own code corrects that for the cell's size, taking its charge as a point. VASP's energy of the relaxation that follows is added where an electron leaves, and subtracted where one arrives. A level that takes several electrons at once is the mean of its steps. These levels weren't converged in the cell's size or checked against measurements, and a d or f level can depend strongly on the functional from which G₀W₀ starts.", "host's_gap_eV": 2.77, "levels": {"(+1/−1)": {"r²SCAN's_level_as_percent_of_HSE06's_gap": 54, "G₀W₀'s_level_above_its_valence_band_eV": 1.39, "as_percent_of_its_gap": 50, "steps": [{"from_charge": 1, "to_charge": 0, "G₀W₀'s_level_with_the_atoms_held_eV": 2.89, "r²SCAN's_relaxation_energy_eV": 0.88, "change_in_a_larger_supercell_eV": -0.31}, {"from_charge": -1, "to_charge": 0, "G₀W₀'s_level_with_the_atoms_held_eV": 0.51, "r²SCAN's_relaxation_energy_eV": 0.64, "change_in_a_larger_supercell_eV": -0.07}]}}}}, "HSE06": {"method": {"name": "HSE06 supercell at one k-point, with the atoms relaxed from where r²SCAN left them after a search in PBEsol, and corrected for its size, with r²SCAN's changes of energy in a larger supercell of 128 atoms", "program": "Our DFT code, after the semilocal runs in VASP 6.6.1, with our own scripts for the search, the relaxations and the size correction", "known_error": "As it's run here, against 9 measured levels of interstitials (all in Si or Ge), this method was 0.13 eV off on average, or 12% of the gap (28% at worst), where guessing mid-gap is 26% off. Any that it didn't find in the gap (2) count as at its edge. That missed our pass mark, since it lacked over a fifth of the levels. It gave no value for 1 more. The tests of the method as it's run here weren't blind: the calculation, and our rules for which values count, were refined after results on those cases had been seen, though nothing was fitted to them."}, "values": {"host_band_gap_eV": 2.42, "stable_charges": [1, -1], "transition_levels": [{"charges": "+1/-1", "above_valence_band_eV": 1.33, "below_conduction_band_eV": 1.09}]}}, "DD-RSH-CAM": {"method": {"name": "DD-RSH-CAM supercell at one k-point, with the atoms relaxed from where r²SCAN left them after a search in PBEsol, and corrected for its size, with r²SCAN's changes of energy in a larger supercell of 128 atoms", "program": "Our DFT code, after the semilocal runs in VASP 6.6.1, with our own scripts for the search, the relaxations and the size correction", "known_error": "As it's run here, against 9 measured levels of interstitials (all in Si or Ge), this method was 0.23 eV off on average, or 20% of the gap (54% at worst), and mostly too high, where guessing mid-gap is 26% off. Any that it didn't find in the gap (2) count as at its edge. That missed our pass mark, since it lacked over a fifth of the levels. It gave no value for 1 more. The tests of the method as it's run here weren't blind: the calculation, and our rules for which values count, were refined after results on those cases had been seen, though nothing was fitted to them."}, "values": {"host_band_gap_eV": 3.08, "stable_charges": [1, -1], "transition_levels": [{"charges": "+1/-1", "above_valence_band_eV": 1.59, "below_conduction_band_eV": 1.49}]}}}, "agreement": "The functionals r²SCAN, HSE06 and DD-RSH-CAM agree that this defect can turn positive (a donor level) or negative (an acceptor level), and that it is stable at a charge of +1 and −1. A level counts here however deep it is, and needn't dope the crystal. Further charges may be stable in r²SCAN. The one level that can be compared is (+1/−1): r²SCAN, HSE06 and DD-RSH-CAM put it 54%, 55% and 52% of the way up their gaps, and differ by 3% of the gap. These results aren't independent: the hybrids start from r²SCAN's structures and spins, or from each other's, and try no other charge, and r²SCAN takes HSE06's band edges.", "formation_energy_from_the_elements_in_mid_gap": {"about": "The guest comes from its element at 0 K, and any atom that it replaces returns to its own, so no compound limits their chemical potentials. The Fermi level is in the middle of HSE06's gap, and each method has its own lowest charge there. The elements have r²SCAN's structures and magnetic orders in each method, but for weak moments and moves worth under 0.05 eV, and any change that r²SCAN found in a larger supercell is added in each. Unless it's noted otherwise, the r²SCAN and rev-vdW-DF2 values are VASP's, shifted by our DFT code's difference from it on single points in r²SCAN. The HSE06 value comes from the same code and supercells as its levels, with no dispersion forces. The rev-vdW-DF2 value comes from single points in VASP on r²SCAN's structures and spins, at each charge within 0.5 eV of the lowest in r²SCAN. HSE06's and rev-vdW-DF2's formation energies haven't been checked against measurements.", "r²SCAN": {"program": "VASP, shifted towards our DFT code", "charge": 1, "energy_eV": 1.76}, "HSE06": {"program": "our DFT code", "charge": 1, "energy_eV": 1.99, "by_charge_with_fermi_level_at_valence_band_top_eV": {"+1": 0.78, "−1": 3.45}}, "rev-vdW-DF2": {"program": "VASP, shifted towards our DFT code", "charge": 1, "energy_eV": 1.44}, "agreement": {"on_the_sign": "they agree", "spread_eV": 0.55, "spread_as_percent_of_the_mean_size": 32}}, "explaining_quantities": {"about": "These are for the first supercell, and the charges that came out stable, except those whose energy is only an estimate. Each functional relaxes from the last one's structure, and stops once it's predicted to gain under 8 meV more (16 in r²SCAN, after its first step), so distances may be a few hundredths of an Å off its own minimum, or still the last one's. One k-point can split bonds that should be equal, by as much as 6% for a soft centre in a narrow gap, and so a splitting of that size doesn't show a real distortion. A guest's move off its site may be false too. Orbitals are Kohn–Sham ones at the supercell's one k-point, which misses the band edges, and count from that functional's own valence-band top with no correction for the cell's charge, so they aren't transition levels. The nearest atoms needn't all be bonded.", "host_band_edges_on_r²SCAN's_structure_with_the_mean_potentials_aligned": {"r²SCAN": {"valence_band_top_eV": 0.0, "conduction_band_bottom_eV": 1.86}, "HSE06": {"valence_band_top_eV": -0.34, "conduction_band_bottom_eV": 2.08}}, "host_static_permittivity_in_r²SCAN_principal_values": [9.5, 9.5, 9.5], "r²SCAN": {"moments_and_shares": "within VASP's atomic spheres", "by_charge": {"+1": {"nearest_atoms_Å": {"Zn": [2.29, 3.01], "Se": [2.34, 2.9]}, "largest_move_of_a_host_atom_Å": 0.94, "the_cell's_moment_μB": 0, "highest_filled_orbital": {"eV": -0.18, "percent_on_the_guest": 0}, "lowest_empty_orbital": {"eV": 2.11, "percent_on_the_guest": 27}}, "-1": {"nearest_atoms_Å": {"Zn": [2.41, 2.41, 2.44, 2.44]}, "largest_move_of_a_host_atom_Å": 0.21, "the_cell's_moment_μB": 0, "highest_filled_orbital": {"eV": 0.21, "percent_on_the_guest": 20}, "lowest_empty_orbital": {"eV": 3.01, "percent_on_the_guest": 0}}}}, "HSE06": {"moments_and_shares": "Hirshfeld's and Voronoi's, in our DFT code", "by_charge": {"+1": {"nearest_atoms_Å": {"Zn": [2.3, 3.0], "Se": [2.31, 2.91]}, "largest_move_of_a_host_atom_Å": 0.94, "the_cell's_moment_μB": 0, "highest_filled_orbital": {"eV": -0.22, "percent_on_the_guest": 0}, "lowest_empty_orbital": {"eV": 2.95, "percent_on_the_guest": 23}}, "-1": {"nearest_atoms_Å": {"Zn": [2.41, 2.42, 2.44, 2.44], "Se": [3.01, 3.01, 3.01, 3.01, 3.01, 3.01]}, "largest_move_of_a_host_atom_Å": 0.19, "the_cell's_moment_μB": 0, "highest_filled_orbital": {"eV": 0.2, "percent_on_the_guest": 18}, "lowest_empty_orbital": {"eV": 3.63, "percent_on_the_guest": 0}}}}, "DD-RSH-CAM": {"moments_and_shares": "Hirshfeld's and Voronoi's, in our DFT code", "by_charge": {"+1": {"nearest_atoms_Å": {"Se": [2.29, 2.92], "Zn": [2.31, 2.99]}, "largest_move_of_a_host_atom_Å": 0.93, "the_cell's_moment_μB": 0, "highest_filled_orbital": {"eV": -0.22, "percent_on_the_guest": 0}, "lowest_empty_orbital": {"eV": 3.55, "percent_on_the_guest": 22}}, "-1": {"nearest_atoms_Å": {"Zn": [2.41, 2.41, 2.43, 2.43], "Se": [3.01]}, "largest_move_of_a_host_atom_Å": 0.19, "the_cell's_moment_μB": 0, "highest_filled_orbital": {"eV": 0.24, "percent_on_the_guest": 17}, "lowest_empty_orbital": {"eV": 4.28, "percent_on_the_guest": 0}}}}}, "structure": {"host": {"relaxed_in": "r²SCAN", "relaxed_by": "our DFT code", "cell": {"a": 5.667}, "sites": [["Zn", "4a", 0, 0, 0], ["Se", "4c", 0.25, 0.25, 0.25]], "starting_structure": "a measured one from the Crystallography Open Database"}, "defect_in_r²SCAN": {"supercell_vectors_Å": [[-8.5, 0.0, 8.5], [0.0, 8.5, 8.5], [-8.5, 8.5, 0.0]], "the_16_nearest_atoms_from_the_guest_by_charge_Å": {"+1": [["Zn", -0.86, 1.97, 0.79], ["Se", 1.63, -0.12, -1.68], ["Se", -2.08, 0.15, 2.02], ["Zn", 2.64, -1.4, 0.35], ["Zn", -0.39, -1.37, -2.69], ["Se", 1.02, -2.65, 1.74], ["Se", -1.79, -2.61, -1.07], ["Zn", -0.41, -1.26, 3.2], ["Zn", -3.28, -1.25, 0.36], ["Se", 1.0, 3.01, 1.82], ["Se", -1.88, 3.0, -1.07], ["Zn", 2.51, 1.96, -2.56], ["Zn", -0.4, -4.07, 0.34], ["Se", 3.84, 0.16, 1.75], ["Zn", 2.39, 1.53, 3.19], ["Se", -1.81, 0.16, -3.9]], "-1": [["Zn", -1.39, 1.41, -1.38], ["Zn", 1.39, 1.4, 1.39], ["Zn", 1.41, -1.39, -1.42], ["Zn", -1.41, -1.4, 1.41], ["Se", 0.0, -3.03, 0.0], ["Se", -3.03, -0.01, 0.02], ["Se", 3.03, 0.0, -0.01], ["Se", -0.01, -0.01, 3.03], ["Se", 0.01, 0.0, -3.03], ["Se", 0.0, 3.04, 0.0], ["Zn", 1.43, -4.29, 1.43], ["Zn", -1.43, -4.29, -1.43], ["Zn", 4.29, -1.42, 1.43], ["Zn", 1.43, -1.43, 4.29], ["Zn", -4.29, -1.43, -1.43], ["Zn", -1.43, -1.43, -4.29]]}}}, "notes": {"on all the methods": ["Charges from +1 to −1 were calculated, in a supercell of 54 atoms whose images lie 12.0 Å apart. There, at one mean-value k-point, away from Γ, VASP relaxed 53 defect structures with PBEsol, and then, with r²SCAN, the best at each charge that the defect held. A relaxation stops, often at its first step in the second functional, once it is predicted to gain under 4 meV more in the first or 8 meV in the second (16 after its first step), and that gain is counted. One that runs out of steps may have up to 50 meV left. The size correction (after Kumagai and Oba) uses a static permittivity of 9.5. Of the structures in PBEsol, 36 began from random places, at charges of +1, 0 and −1. Where PBEsol left other forms near the best there, the lowest few were relaxed in r²SCAN too. Last, three in PBEsol began from the best structure of a nearby charge. That stage, with its finds carried to nearby charges, lowered the first supercell's own state by 0.07 eV at 0.", "Only its likeliest places and some random ones were calculated, so a lower one may have been missed.", "A guest that takes a host atom's site, and leaves that atom between the others, can count as this defect too, but the search often misses such forms. The values aren't compared with those of the two as separate defects, which may cost less.", "Only the nearest neighbours are listed, so longer bonds may be left out.", "Every value leaves out spin–orbit coupling, which in r²SCAN narrows the host's gap by 0.12 eV (7%).", "The host was relaxed with its symmetry kept. On a coarser k-mesh that both codes took, VASP's gap with the supercell's PAW files differs from our DFT code's in HSE06 by −0.020 eV (−0.8%), and in DD-RSH-CAM by −0.033 eV (−1.1%).", "DD-RSH-CAM's share of exact exchange comes from the electronic permittivity in r²SCAN, and wasn't made self-consistent. Fitted to the screening in the random-phase approximation on r²SCAN's bands, its inverse range is 1.23 Å⁻¹.", "The search can still miss a lower structure. In 91 settled defects of a random sample, twelve further random starting structures at each charge that they held lowered the least energy at some Fermi level by over 0.1 eV in 11, in r²SCAN's first supercell. The median of those falls was 0.4 eV (17% of the gap), and the largest 1.9 eV. Counting unstable charges too, 27 of 424 states fell by over 0.1 eV. This record's values include no such further random structures.", "At a charge of 0, the stage with random starts replaced the search's earlier state, for a gain of under 0.5 eV. That earlier state didn't go on to any larger supercell or hybrid, where it could be the lower. ", "To scale any error here, 0.1 eV is 4.1% of this crystal's gap in HSE06. The tests and other runs of ours that the methods' notes cite mostly used earlier builds of the programs."], "on r²SCAN": ["Aligned by the mean electrostatic potential, HSE06's valence-band top lies 0.34 eV below r²SCAN's, and its conduction-band bottom 0.22 eV above r²SCAN's, whose gap is 1.86 eV with the supercell's settings. Unless it is said below, a deep level stays put while those edges move, so its depth changes by that edge's shift.", "With r²SCAN, VASP also relaxed the states that are stable or nearly so in a larger supercell, of 128 atoms whose images lie 16.0 Å apart, and corrected them likewise. That changed their energies by +0.24 eV at +1, −0.08 eV at 0, +0.07 eV at 0 with the electron trapped and −0.14 eV at −1. The results include those changes, while the structures are the first cell's. Any other charge takes the change of the nearest one that was repeated without a trapped carrier. Counting from the valence-band top, the first cell alone gave (+1/−1) at 1.50 eV. A still larger cell might move (+1/−1) and the formation energy by up to as much again, either way.", "The level (+1/−1) takes more than one electron at once, but there the charge 0 lies 0.04 eV higher with its electron self-trapped (and its self-interaction taken out), so near that a negative U isn't shown.", "At a charge of −1, it has 4 Zn at 2.41 to 2.44 Å. At a charge of +1, it has 1 Zn at 2.29 Å and 1 Se at 2.34 Å, and one Se atom has moved 0.9 Å away from it.", "From its element at 0 K, whatever else that would form, it costs 1.22 eV less.", "These further numbers aren't settled. The distortion that traps the electron costs 0.68 eV, so that its light would peak at 0.66 eV.", "With the Fermi level at the valence-band top, the formation energy is 3.12 eV at a charge of 0. By these runs that charge is never stable.", "Cl₂ is taken as no richer than at 1000 K and 1 bar, and all else is at 0 K.", "HSE06 often makes so wide a gap too narrow, by a few tenths of an eV or, in the widest, by over 2 eV, so levels may lie further from one edge or both than is given, and one just inside the true gap may be missed. The edges' error also passes into the formation energies of charged states, and of those with a shallow or localised carrier.", "The chemical potentials rest on energies at 0 K in r²SCAN, by our DFT code, of the elements, the host and any competing phases, each relaxed within its symmetry and searched for lower magnetic states in small cells. Those phases were picked from lists of known and predicted crystals by earlier calculations and learned potentials' estimates, so one may have been missed. Unmeasured cells that seem to be only the host with a little of the guest weren't counted."], "on HSE06": ["Our DFT code then relaxed the perfect cell and four of the defect's structures in HSE06, on the same lattice. The perfect cell's atoms hardly moved. The valence-band top is the perfect cell's highest level, moved by HSE06's step from its k-point to the true top, and the gap of 2.4 eV is HSE06's by our DFT code.", "At each structure's end our DFT code searched for a lower electronic state, with the net spin free. The atoms were held in that search, so it can miss a state that is lower only once they have moved. For the states that count it found none more than 0.03 eV lower.", "With r²SCAN, VASP also relaxed the states that are stable or nearly so in a larger supercell, of 128 atoms whose images lie 16.0 Å apart, and corrected them likewise. That changed their energies by +0.24 eV at +1, +0.07 eV at 0 and −0.14 eV at −1. HSE06 wasn't run in that cell, and its energies at those charges are given the same changes. A still larger cell might move a level by up to as much again, either way. Any other charge takes the change of the nearest one that was repeated without a trapped carrier. Where its own electron is spread and not trapped, that state takes the change of the one without it.", "As the Fermi level rises through the gap, the defect's charge goes from +1 to −1. (+1/−1) lies 1.33 eV above the valence-band top and 1.09 eV below the conduction-band bottom. It takes more than one electron at once (negative U), and there the charge 0 lies 0.38 eV higher.", "Counting from the valence-band top, the study from r²SCAN's energies, in the same gap, has (+1/−1) at 1.31 eV.", "At a charge of −1, it has 4 Zn at 2.41 to 2.44 Å. At a charge of +1, it has 1 Zn at 2.30 Å and 1 Se at 2.31 Å, and one Se atom has moved 0.9 Å away from it.", "The defect's own relaxation in HSE06 gained 0.01 eV at +1, 0.01 eV at 0 and 0.01 eV at −1.", "The following capture's numbers are only for information, and aren't settled, since one of its two states isn't counted as stable. At a charge of 0 the defect can capture an electron from the conduction-band bottom, which frees 1.47 eV. The atoms then move, by 13.6 amu^½ Å in mass-weighted distance, and give 1.68 eV to phonons, which is more than that, so it gives off no light. Of that relaxation, 0.14 eV is the correction for the cell's size, mostly for the ions' polarisation beyond it. The motion and its forces are only those within the cell. By the forces that set off that motion, the phonons' mean energy is 19 meV, and so the Huang–Rhys factor is 88. The two states' parabolas cross 0.01 eV up, which is the classical barrier to capture without light. Any error in HSE06's gap passes into these energies. This capture is at the level (0/−1), 0.95 eV above the valence-band top and 1.47 eV below the conduction-band bottom. That isn't among the levels above, since the state at a charge of 0 misses being stable by 0.38 eV where it comes nearest. In that state, with one unpaired electron and 71% of the atoms' spin on one Se and one Cl, it has 2 Zn at 2.25 to 2.60 Å and 1 Se at 2.62 Å, and one Se atom has moved 1.0 Å away from it.", "HSE06 often makes so wide a gap too narrow, by a few tenths of an eV or, in the widest, by over 2 eV, so levels may lie further from one edge or both than is given, and one just inside the true gap may be missed."], "on DD-RSH-CAM": ["Our DFT code then relaxed the perfect cell and four of the defect's structures in DD-RSH-CAM, on the same lattice. The perfect cell's atoms hardly moved. The valence-band top is the perfect cell's highest level, moved by DD-RSH-CAM's step from its k-point to the true top, and the gap of 3.1 eV is DD-RSH-CAM's by our DFT code. DD-RSH-CAM's share of exact exchange falls from 100% at short range to 16% at long range, which is the inverse of the crystal's electronic permittivity, and is half way between at 0.4 Å.", "At each structure's end our DFT code searched for a lower electronic state, with the net spin free. The atoms were held in that search, so it can miss a state that is lower only once they have moved. For the states that count it found none more than 0.03 eV lower.", "With r²SCAN, VASP also relaxed the states that are stable or nearly so in a larger supercell, of 128 atoms whose images lie 16.0 Å apart, and corrected them likewise. That changed their energies by +0.24 eV at +1, +0.07 eV at 0 and −0.14 eV at −1. DD-RSH-CAM wasn't run in that cell, and its energies at those charges are given the same changes. A still larger cell might move a level by up to as much again, either way. Any other charge takes the change of the nearest one that was repeated without a trapped carrier. Where its own electron is spread and not trapped, that state takes the change of the one without it.", "As the Fermi level rises through the gap, the defect's charge goes from +1 to −1. (+1/−1) lies 1.59 eV above the valence-band top and 1.49 eV below the conduction-band bottom. It takes more than one electron at once (negative U), and there the charge 0 lies 0.43 eV higher.", "Counting from the valence-band top, the study from r²SCAN's energies, in HSE06's gap of 2.4 eV, has (+1/−1) at 1.31 eV. That puts (+1/−1) 1.11 eV below HSE06's conduction-band bottom.", "At a charge of −1, it has 4 Zn at 2.41 to 2.43 Å. At a charge of +1, it has 1 Se at 2.29 Å and 1 Zn at 2.31 Å, and one Se atom has moved 0.9 Å away from it.", "The defect's own relaxation in DD-RSH-CAM gained 0.03 eV at +1, 0.01 eV at 0 and 0.01 eV at −1.", "The following capture's numbers are only for information, and aren't settled, since one of its two states isn't counted as stable. At a charge of 0 the defect can capture an electron from the conduction-band bottom, which frees 1.92 eV. The atoms then move, by 13.7 amu^½ Å in mass-weighted distance, and give 1.85 eV to phonons, so the emission peaks at 0.07 eV. Of that relaxation, 0.14 eV is the correction for the cell's size, mostly for the ions' polarisation beyond it. The motion and its forces are only those within the cell. By the forces that set off that motion, the phonons' mean energy is 19 meV, and so the Huang–Rhys factor is 96. That makes the band 0.44 eV wide at half its height in the cold, and 0.74 eV at 300 K. The two states' parabolas cross 0.00 eV up, which is the classical barrier to capture without light. Any error in DD-RSH-CAM's gap passes into these energies. This capture is at the level (0/−1), 1.16 eV above the valence-band top and 1.92 eV below the conduction-band bottom. That isn't among the levels above, since the state at a charge of 0 misses being stable by 0.43 eV where it comes nearest. In that state, with one unpaired electron and 52% of the atoms' spin on one Se, it has 2 Zn at 2.25 to 2.59 Å and 1 Se at 2.61 Å, and one Se atom has moved 1.0 Å away from it."]}, "run_times": ["HSE06 single point, with a search for lower states, in our DFT code (54 atoms): 13 s on one H200.", "HSE06 relaxation, with a search for lower states, in our DFT code (54 atoms): 11 s on one H200.", "HSE06 band edges of the host in our DFT code (2 atoms): 9 s on 16 vCPUs (Intel Xeon).", "HSE06 relaxation, with a search for lower states, in our DFT code, 5 runs (55 atoms): 344 to 1,228 s each on 8 vCPUs (AMD EPYC, Intel Xeon).", "DD-RSH-CAM single point, with a search for lower states, in our DFT code (54 atoms): 21 s on one H200.", "DD-RSH-CAM relaxation, with a search for lower states, in our DFT code (54 atoms): 12 s on one H200.", "DD-RSH-CAM band edges of the host in our DFT code (2 atoms): 11 s on 16 vCPUs (Intel Xeon).", "DD-RSH-CAM relaxation, with a search for lower states, in our DFT code, 5 runs (55 atoms): 550 to 2,209 s each on 8 vCPUs (AMD EPYC, Intel Xeon).", "HSE06 single point, with a search for lower states, in our DFT code (55 atoms): 114 s on 8 vCPUs (AMD EPYC).", "DD-RSH-CAM single point, with a search for lower states, in our DFT code (55 atoms): 615 s on 8 vCPUs (Intel Xeon).", "HSE06 single point of a reference in our DFT code (2 atoms): 5 s on 8 vCPUs (AMD EPYC).", "r²SCAN single point, with a search for lower states, in our DFT code, 3 runs (54 to 55 atoms): 35 to 41 s each on 8 vCPUs (AMD EPYC).", "r²SCAN single point of a reference in our DFT code (2 atoms): 7 s on 8 vCPUs (Intel Xeon).", "G₀W₀ of the host in our DFT code (2 atoms): 6 s on 16 vCPUs (AMD EPYC).", "G₀W₀ of a doped supercell in our DFT code, 2 runs (55 atoms): 251 to 1,647 s each on 16 vCPUs (Intel Xeon)."]}